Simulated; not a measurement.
{"formula": "Y4Mg2C", "space_group": "Cmmm", "property": "surface energy and work function", "of": {"face": "(0 1 0)", "termination": "Mg, with Y at 0.12 Å beneath it as cut"}, "method": {"name": "r²SCAN on a slab", "program": "dft", "known_error": "In our r²SCAN tests, work functions were 0.2 eV too low on average and up to 0.7 (37 faces of 16 crystals), and five elements' mean surface energies within 21% of measurement; compounds' are untested."}, "notes": ["The surface stress is rough: in our test on one face of a metal, it went from 0.8 to 1.9 N/m with the mesh and the thickness.", "The cut breaks 16.0 Y–Mg (3.42 Å), 8.0 Mg–Mg (3.32 Å) and 8.0 Y–Y (3.48 Å) bonds per nm², for the two new faces together.", "The slab is bare and stoichiometric. A learned potential (PET-OMat) chose its cut and starting positions, from which r²SCAN relaxed it. A reconstruction may have been missed, and no other thickness was tried."], "values": {"surface_energy_J_per_m2": 0.81, "work_function_eV": 2.91, "tensile_surface_stress_averaged_over_directions_N_per_m": 0.1, "outer_atoms_move_out_from_slab_middle_A": {"Mg": -0.28}}, "structure": {"cell": {"a": 4.98, "b": 14.435, "c": 5.033}, "sites": [["Y", "2a", 0, 0, 0], ["Y", "2c", 0.5, 0, 0.5], ["Y", "4i", 0, 0.3342, 0], ["Mg", "4j", 0, 0.1741, 0.5], ["C", "2b", 0.5, 0, 0]], "relaxed_in": "r²SCAN", "starting_structure": "a calculated one from the Open Quantum Materials Database", "slab": {"atoms": 14, "thickness_A": 14.4, "surface_cell": {"a": 5.03, "b": 4.98, "gamma": 90.0}}}, "ground_state": {"method": "r²SCAN", "program": "dft", "energy_above_hull_meV_per_atom": 0, "magnetic_order": "none"}, "run_times": {"this_property": ["The learned potential PET-OMat, first guess at the structure, which DFT may not use (7 atoms): 20 s on 4 vCPUs (AMD EPYC).", "The learned potential PET-OMat, screening and relaxations of candidate slabs, 3 runs (at most 112 atoms): from 37 s (1 face) to 3.0 min (14 faces) on 16 vCPUs (Intel Xeon), summing to 4.5 min.", "r²SCAN relaxation in a fixed cell, 5 runs (cell with vacuum): from 13 s (14 atoms, 64 k-points, 4 steps) to 2.7 min (42 atoms, 20 k-points, 6 steps) on 16 vCPUs, summing to 5.5 min.", "r²SCAN single point, 10 runs: from 8 s (14 atoms, 121 k-points, cell with vacuum) to 66 s (14 atoms, 672 k-points) on 16 vCPUs, summing to 5.6 min.", "Together these used 4.2 vCPU-hours.", "These runs were for 5 cuts of its faces together."]}}